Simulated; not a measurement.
{"formula": "NiPt3B2", "space_group": "Pm", "property": "electric field gradients and quadrupole couplings", "method": {"name": "r²SCAN", "program": "our DFT code", "known_error": "These runs use's own PAW data, which differ from the ground state's."}, "notes": ["The gradients are for atoms at rest. Vzz is the tensor's principal value of largest size. A coupling is the size of eQVzz/h, for the isotope's tabulated quadrupole moment Q (Stone, IAEA, INDC(NDS)-0833, 2021). A site's number counts its element's sites in the structure's order.", "Spin–orbit coupling is left out, which can move the gradients at and beside Pt. In our tests it moved some heavy elements' by next to nothing, and Bi's in Bi₂Se₃ by over half."], "caution": "Some of these results are doubtful; see the notes after them.", "structure": {"cell": {"a": 4.141, "b": 3.221, "c": 5.497, "beta": 91.38}, "sites": [["Ni", "1a", 0, 0, 0], ["Pt", "1a", 0.4896, 0, 0.3173], ["Pt", "1b", -0.0043, 0.5, 0.5258], ["Pt", "1b", 0.512, 0.5, 0.8673], ["B", "1a", 0.721, 0, 0.6734], ["B", "1b", 0.2048, 0.5, 0.1744]], "relaxed_in": "r²SCAN", "starting_structure": "a calculated one from the Open Quantum Materials Database"}, "values": {"sites": {"Ni": {"Vzz_1e21_V_per_m2": -4.97, "asymmetry": 0.32, "isotope": "61Ni", "quadrupole_coupling_size_MHz": 19.5, "highest_NQR_line_MHz": 9.9}, "Pt1": {"Vzz_1e21_V_per_m2": -13.4, "asymmetry": 0.7, "Vzz_axis": "at 49° to its shortest bond (to B)"}, "Pt2": {"Vzz_1e21_V_per_m2": -12.3, "asymmetry": 0.67, "Vzz_axis": "at 36° to its shortest bond (to B)"}, "Pt3": {"Vzz_1e21_V_per_m2": -14.0, "asymmetry": 0.19, "Vzz_axis": "at 54° to its shortest bond (to B)"}, "B1": {"Vzz_1e21_V_per_m2": 0.68, "asymmetry": 0.48, "isotope": "11B", "quadrupole_coupling_size_MHz": 0.671, "highest_NQR_line_MHz": 0.348}, "B2": {"Vzz_1e21_V_per_m2": 0.69, "asymmetry": 0.14, "isotope": "11B", "quadrupole_coupling_size_MHz": 0.678, "highest_NQR_line_MHz": 0.34}}}, "ground_state": {"method": "r²SCAN", "program": "our DFT code", "energy_above_hull_meV_per_atom": 46, "magnetic_order": "none"}, "notes_on_the_results": {"notes": ["By Löwdin's projections in our DFT code, Pt1's d orbitals hold 8.88 electrons, and dxy + dx²−y² − (dxz + dyz)/2 − dz² is +0.17, with z along the axis of Vzz; Pt2's d orbitals hold 8.86 electrons, and dxy + dx²−y² − (dxz + dyz)/2 − dz² is +0.13, with z along the axis of Vzz; Pt3's d orbitals hold 8.87 electrons, and dxy + dx²−y² − (dxz + dyz)/2 − dz² is +0.14, with z along the axis of Vzz. These counts move charge from anions to cations, so they compare only between sites with like neighbours, and to about 0.03 electron. A positive imbalance makes Vzz more positive, but uneven p orbitals, which aren't counted, often outweigh it.", "The gradient at Pt1, Pt2 and Pt3 is what is left of large parts that cancel.", "The gradient at Ni is less sure than the known error says. In our repeats of gradients over 0.3 × 10²¹ V/m² that passed our other checks, our DFT code's and VASP's sizes differed by over a quarter at 17 of 48 sites of Ni, against 4% of the sites of most other elements.", "At Ni, B1 and B2, a coarser mesh of k-points may change the gradient by up to a quarter, or by 0.04 × 10²¹ V/m² where it is small.", "We haven't compared a gradient at Pt1, Pt2 and Pt3 with measurement, so the known error doesn't cover it.", "The remaining notes are on the crystal's structure and ground state.", "Another structure of this formula, one from Alexandria in space group C2/m, lies 35 meV per atom below the crystal."]}, "run_times": {"this_property": ["Our DFT code, r²SCAN single point with electric field gradients (6 atoms, 5,440 k-points): 1.9 min on 4 vCPUs (Intel Xeon).", "Our DFT code, r²SCAN single point with electric field gradients on a coarser k-mesh as a check (6 atoms, 2,464 k-points): 66 s on 4 vCPUs (Intel Xeon).", "Our DFT code, r²SCAN single point (6 atoms, 1,188 k-points): 49 s on 4 vCPUs (AMD EPYC).", "Together these used 15 vCPU-minutes."]}}